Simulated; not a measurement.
{"formula": "BaAg2Zn5", "space_group": "Immm", "property": "optical response and colour of a metal", "method": {"name": "r²SCAN", "program": "dft", "known_error": "In our tests on 21 metals, its reflectance near 633 nm missed the measured one by 4 percentage points in the median, but by 19 to 28 in copper, TiN and AuAl₂, and in an earlier test by 38 in VN."}, "notes": ["The spectrum is that of independent particles, without local fields or spin–orbit coupling. The free electrons' damping isn't calculated, but taken as 0.1 eV. The transitions between bands are smeared by 0.1 eV, and their lifetimes, which would smooth peaks and dips, are left out.", "A reflectance is a flat surface's at normal incidence, and the colour is that of its mirror reflection in daylight. They and ε are means over polarisations. The film is free-standing and has that mean ε, and the sunlight is AM1.5G. The sphere is far smaller than the wavelength, and a value for a range is a mean over photon energy.", "r²SCAN puts the filled d bands of Ag too high, so any transitions from them begin too low, in a true metal by some tenths of an eV.", "The lowest plasmon is taken as the first energy at which ε₁ rises through zero with an ε₂ under 2, or under 5 if that zero is sharp. The strongest peak of energy loss can lie far higher. Over 8 eV ε₁ often grazes zero, so the plasmon can be many eV wide, and another zero could have counted. Its energy hasn't been tested against measurement."], "structure": {"cell": {"a": 4.331, "b": 7.248, "c": 10.314}, "sites": [["Ba", "2a", 0, 0, 0], ["Ag", "4j", 0.5, 0, 0.2549], ["Zn", "2d", 0.5, 0, 0.5], ["Zn", "8l", 0, 0.1772, 0.3647]], "relaxed_in": "r²SCAN", "starting_structure": "a calculated one from the Alexandria database"}, "values": {"unscreened_plasma_energy_of_free_electrons_eV": 5.26, "least_unscreened_plasma_energy_over_polarisations_eV": 4.44, "polarisation_of_plasmon_and_onset": "along a", "lowest_plasmon_eV": 9.9, "interband_onset_eV": null, "reflectance_percent": {"450 nm": 71, "550 nm": 75, "633 nm": 76, "650 nm": 75}, "permittivity_at_633_nm": {"ε1": -19, "ε2": 18}, "interband_ε2": {"0.5 eV": 98, "0.75 eV": 63, "1 eV": 46, "1.25 eV": 35, "1.5 eV": 29, "2 eV": 16, "3 eV": 5.8, "5 eV": 3.8}, "plasmonic_quality_−ε1/ε2_at_633_nm": 1.1, "colour_CIELAB": {"L*": 89, "a*": 1, "b*": 3, "C*": 3}, "sunlight_absorbed_by_an_opaque_piece_percent": 24, "daylight_through_a_10_nm_film_percent": 27, "width_of_hyperbolic_range_eV": 0.0, "absorption_of_a_small_sphere_in_water_um2_per_um3": {"400 to 700 nm": 16, "700 to 1350 nm": 3.1}, "mean_interband_ε2_from_800_to_2500_nm": 50}, "ground_state": {"method": "r²SCAN", "program": "dft", "energy_above_hull_meV_per_atom": 127, "magnetic_order": "none"}, "notes_on_the_results": {"notes": ["The free electrons' plasma energy is 5.26 eV (5.7 along a, 4.4 along b and 5.5 along c). The plasmon is given for light polarised along a, where the crystal conducts best. With the transitions between bands, the lowest plasmon lies at 9.90 eV, where that polarisation's ε₁ rises through zero and ε₂, with the free electrons' part, is 1.1.", "For light polarised along a, the ε₂ of the transitions between bands is already over 1 at 0.3 eV, the lowest energy that is looked at, so no onset is given. A clear window, in which it stays under 1 just above the plasmon, is looked for only where the plasmon lies under 5 eV.", "At 633 nm, depending on the polarisation, it reflects 79% along a, 73% along b and 75% along c, a contrast of 6 points.", "The absorption of a small sphere of it in water has no strong, clear peak between 0.5 and 5 eV, but rises to 112 μm² per μm³ by 5 eV. The sphere's plasmon needs ε₁ near −3.5 and a small ε₂."]}, "run_times": {"this_property": ["r²SCAN single point with independent-particle optics (8 atoms, 360 k-points, 108 bands, k·p interpolation between the k-points): 3.7 min on 4 vCPUs (Intel Xeon)."]}}